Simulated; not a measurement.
{"film": "amorphous Ga–Zn oxide (Ga:Zn = 1:5)", "defect": "one added H", "method": "Plane-wave PAW DFT in VASP 6.6.1, with the potentials In_d, Ga_d_GW, Zn, O and H, at 450 eV, in a periodic amorphous cell of about 72 metal atoms, made self-consistent at the one k-point (¼, ¼, ¼). Each run begins with a rough one in PBEsol, which in a charged cell gives a BRMIX warning, as it starts from neutral atoms. Every run is a single point at a structure that r²SCAN relaxed in our DFT code, in a cell that a learned potential had quenched. A defect's structure is a minimum from a search about one site. It needn't be the lowest there, nor its charge the stable one. The cell has one defect for about 100 O, and a uniform background cancels any charge. Its O are matched to the perfect film's by the least movement, which also names any vacant site, and a distance from the defect is from the nearest of that site and its H. r²SCAN and LAK are meta-GGAs, and HSE06 is a screened hybrid. A shift is a core electron's binding energy, as XPS sees it, less its element's mean in the perfect cell. An initial-state shift has no hole, and is that of the depth of r²SCAN's 1s level, for the metals too. A shift with the hole comes from the cost in total energy of taking an electron from one atom's O 1s, In 3d, Ga 2p or Zn 2p shell and out of the cell, while the valence electrons relax, without spin, and the atoms and the other core electrons are held. That cost less the 1s level's depth is set against its mean over eight O, or two atoms of that metal, drawn at random from the perfect cell, and the difference is added to the initial-state shift. A defect's cell is aligned with the perfect one on the levels of the half of the atoms that lie furthest from the defect. The atoms described are any hydroxyl's O, the nearest metal to any H on metal and, where electrons are trapped, the nearby metal or pair of metals whose spheres gain most s electrons in r²SCAN. Beside an H, those must also match the metals that hold the electrons in our DFT code. If that leaves no O or no metal, the most changed one is added, which is that within 4 Å whose 1s level the defect moves most, up or down. In, Ga and Zn count as bonded to O within 2.65, 2.35 and 2.5 Å, and to H within 2.45, 2.2 and 2.25, and H to O within 1.3.", "film's_making": "The film is modelled by 7 cubic, periodic and stoichiometric cells of 150 atoms, with no surface and no hydrogen of their own. A learned potential cooled each from a melt, at 30 K/ps from 1,900 to 700 K, at no pressure. Most compositions were cooled more slowly, but those like this one then tend to crystallise. 1 more of this film's cells was dropped for beginning to crystallise. r²SCAN relaxed the cells to zero pressure, though a cube keeps a shear stress of about 1 GPa, and aged them: it put a vacancy (neutral, and +2) or a proton at each O, or a hydride beside each metal atom, relaxed, undid that and relaxed again, and kept any form that was over 0.04 eV lower with no O–O or metal–metal bond. A wider search can still find lower ones. A sputtered or ALD film isn't made so, and its structure may differ.", "known_errors": "An initial-state shift can have the wrong sign beside a defect: in our first 450 or so defects, r²SCAN's hole added 0.4 to 1.0 eV at a hydroxyl, and took 0.3 to 1.0 eV from a metal with trapped electrons, 0.2 ± 0.1 from a hydride's metal and 0.1 ± 0.2 from an O beside a vacancy. Beside a charged defect that was alone, with no free carriers, the shifts would be roughly 0.2 eV higher for each positive charge and lower for each negative one, which can be 100% of them, and that isn't added. The few drawn atoms leave the zero of the shifts with a hole unsure by about 0.04 eV, or 8% of a shift of 0.5 eV. In five defects' cells, a cutoff of 600 eV or four k-points moved r²SCAN's shifts by at most 0.01 eV, or 2% of their mean size. Between gases, such shifts were within about 5% of those of PySCF with all electrons, though each metal had only two or three gases. No larger cell was tried, and no second code has repeated a film.", "lab_check": "Against hydroxyls' measured O 1s shifts in eight crystalline hydroxides and oxyhydroxides, r²SCAN's were 14% (0.16 eV) off on average, mostly too small, which passes our bar of 25%. LAK's and HSE06's were 12% off. In amorphous InGaZnO₄, ZnGa₂O₄ and ZnAl₂O₄, seven separations of O 1s from a metal's line, less the same in that metal's own oxide, were 92% (0.23 eV) off in r²SCAN, which misses that bar, though the sources themselves scatter by 0.1 to 0.3 eV. The shifts of metal–metal bonds in GaSe and InSe had the right sign and were 33% too small, but are too few for a test. No shift at a vacancy or a hydride was checked.", "series": "XPS shifts: added H atoms in amorphous Ga–Zn oxide (Ga:Zn = 1:5)", "cell": {"name": "cell 7, site 113", "atoms_with_no_defect": "Ga12 Zn60 O78", "side_Å": 12.29, "film's_density_g/cm³": 5.27}, "charge": "−1", "hydrogen_is": "a hydroxyl", "atoms_within_4_Å_of_the_defect_or_described_below,_by_their_numbers_in_this_cell,_xyz_in_Å": "H 150: 0.00 0.00 0.00; O 81: -0.65 -0.50 -0.51; Zn 21: 0.46 -2.09 -1.14; Zn 27: 0.91 2.15 -1.04; O 132: -0.73 2.58 -0.20; Zn 42: -0.83 0.04 -2.56; Zn 52: 0.24 0.35 2.67; Zn 40: -2.35 1.30 -0.53; Ga 7: -1.84 -0.68 1.96; O 105: 2.26 -1.29 -1.18; O 107: 2.15 0.19 2.07; O 113: 2.60 1.55 -0.34; O 117: 0.73 1.21 -2.75; Zn 54: 3.22 -0.33 0.26; O 116: -3.22 0.15 0.91; O 85: 0.07 -1.57 -3.05; Zn 59: -1.07 2.86 1.70; O 146: -2.04 -2.54 1.38; Zn 24: 2.37 2.10 1.57; Zn 39: 2.06 -0.26 -2.90; O 109: -2.60 0.56 -2.44; O 87: 0.57 2.44 2.62; O 122: -0.02 -3.76 -0.30; O 129: 0.88 -2.86 2.46; Ga 10: -0.48 -3.56 1.50", "about_this_form": ["The perfect film here is a lower form of the cell, to which the search for this defect led, though the drawn atoms are the first form's.", "Its H is bonded as at charge +1, and metals nearby trap the two further electrons. Except in Ga-rich films with no In, such forms nearly always lie over their site's form at +1 in HSE06, even with the Fermi level at the conduction edge.", "The film doesn't go back once this defect is undone, so its changes include a lasting rearrangement."], "atoms": [{"line": "O 1s of atom 81", "is": "a hydroxyl's O", "neighbours_(and_how_many_O_each_metal_has)": "Zn at 2.05 Å (4 O), Zn at 2.13 Å (4 O), Zn at 2.47 Å (5 O); H at 0.965 Å", "from_the_defect_Å": 0.97, "in_the_perfect_film": "Ga at 1.80 Å (4 O), Zn at 1.86 Å (4 O), Zn at 1.96 Å (4 O)", "moved_from_there_Å": 2.4, "initial-state_shift_in_r²SCAN_eV": 0.14, "of_which_the_change_from_the_perfect_film_eV": 0.41, "shift_with_the_hole_eV": {"r²SCAN": 0.75, "LAK": 0.91, "HSE06": 0.76}}, {"line": "Ga 2p of atom 7", "is": "a metal with a share of the trapped electrons", "neighbours": "O at 1.93, 1.96 and 2.03 Å; nearest metal Zn at 2.43 Å", "from_the_defect_Å": 2.77, "in_the_perfect_film": "O at 1.80, 1.86, 1.86 and 1.91 Å; nearest metal Zn at 2.96 Å", "moved_from_there_Å": 0.53, "s_electrons_gained_in_r²SCAN": 0.13, "initial-state_shift_in_r²SCAN_eV": 0.1, "of_which_the_change_from_the_perfect_film_eV": 0.01, "shift_with_the_hole_eV": {"r²SCAN": -0.28, "LAK": -0.3, "HSE06": -0.35}}, {"line": "Zn 2p of atom 52", "is": "a metal with a share of the trapped electrons", "neighbours": "O at 1.99, 2.00 and 2.12 Å; nearest metal Ga at 2.43 Å", "from_the_defect_Å": 2.71, "in_the_perfect_film": "O at 1.86, 1.96, 2.01 and 2.03 Å; nearest metal Ga at 2.77 Å", "moved_from_there_Å": 1.08, "s_electrons_gained_in_r²SCAN": 0.07, "initial-state_shift_in_r²SCAN_eV": 0.49, "of_which_the_change_from_the_perfect_film_eV": 0.62, "shift_with_the_hole_eV": {"r²SCAN": -0.05, "LAK": -0.12, "HSE06": -0.11}}], "other_atoms_within_4_Å": {"columns": "the atom (and its neighbours), its distance from the defect in Å, its initial-state shift in r²SCAN, and the change in that from the perfect film, in eV", "rows": ["Zn 21 (4 O) 2.43 -0.06 -0.49", "Zn 27 (4 O) 2.56 -0.26 -0.32", "O 132 (Zn4) 2.69 -0.14 -0.06", "Zn 42 (4 O) 2.69 -0.18 -0.15", "Zn 40 (5 O, was 4 O) 2.73 -0.20 -0.13", "O 105 (Zn4) 2.85 -0.30 -0.35", "O 107 (GaZn3) 2.99 -0.14 -0.37", "O 113 (Zn4, was Zn5) 3.05 -0.62 -0.44", "O 117 (Zn4) 3.09 -0.10 -0.28", "Zn 54 (5 O) 3.24 -0.60 -0.32", "O 116 (GaZn3) 3.35 0.20 -0.09", "O 85 (GaZn3, was GaZn2) 3.43 -0.16 0.01", "Zn 59 (4 O) 3.49 0.29 0.76", "O 146 (Ga2Zn2, was Ga2Zn) 3.54 0.38 -0.01", "Zn 24 (4 O) 3.54 0.19 -0.03", "Zn 39 (5 O, was 4 O) 3.57 0.10 -0.44", "O 109 (Zn4) 3.61 -0.11 -0.06", "O 87 (Zn4, was Zn3) 3.62 0.14 0.62", "O 122 (GaZn2, was GaZn3) 3.77 0.08 -0.33", "O 129 (Ga2Zn, was GaZn2) 3.87 -0.21 -0.15", "Ga 10 (4 O) 3.90 -0.08 -0.17"]}, "initial-state_shifts_in_r²SCAN_of_the_cell's_77_O_other_than_a_hydroxyl's": {"mean_change_from_the_perfect_film_of_the_12_within_4_Å_eV": -0.13, "greatest_eV": {"here": 1.1, "at_the_same_sites_in_the_perfect_film": 0.97}, "number_over_+0.8_eV": {"here": 1, "at_the_same_sites_in_the_perfect_film": 1}}, "rough_addition_to_the_shifts_beside_the_defect_if_it_were_alone,_with_no_background_or_free_carriers,_as_a_point_charge_in_the_film's_calculated_static_permittivity_eV": -0.25, "mean_seconds_for_one_hole_on_16_vCPUs,_with_the_last_two_starting_from_r²SCAN's_orbitals": {"the start in PBEsol": 259, "r²SCAN": 263, "LAK": 312, "HSE06": 2329}, "run_times": ["r²SCAN ground state, with core levels and field gradients, in VASP, 2 runs (150 to 151 atoms): 433 to 504 s each on 16 vCPUs (AMD EPYC).", "single points with a core hole in r²SCAN, then LAK, then HSE06, in VASP, 3 runs (151 atoms): 3,035 to 3,348 s each on 16 vCPUs (AMD EPYC, Intel Xeon).", "LAK ground state, with core levels and field gradients, in VASP (151 atoms): 475 s on 16 vCPUs (Intel Xeon).", "HSE06 ground state, with core levels and field gradients, in VASP (151 atoms): 1,806 s on 16 vCPUs (AMD EPYC)."]}